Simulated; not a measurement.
{"formula": "Fe14CoNi", "space_group": "Cmmm", "property": "relaxed structure and formation energy", "method": {"name": "r²SCAN", "program": "dft", "known_error": "On magnetic metals in our tests, it missed measured formation enthalpies by 0.08 eV per atom and volumes by 2% on average. Its competing phases and elements may have used any of our builds. Put on one zero, their energies agreed within 0.13 meV per atom in nine of ten, but about one magnetic run in fifty ended in another state."}, "notes": ["A learned potential took the relaxation's first steps, and DFT finished it. No distortion of lower symmetry was looked for, except any that an order of spins or orbitals brings, so the crystal may be unstable against one.", "The hull is built from a list of measured and predicted phases of these elements, in the same method. Most of those were relaxed by a learned potential and then loosely by DFT, which in a few left the potential's cell as it was.", "In our tests the cohesive energies of 22 transition metals missed by 0.4 eV per atom on average, and a compound carries its elements' errors in proportion.", "The states at the Fermi level are averaged over about 0.1 eV.", "A label such as Fe1 counts that element's sites, in the structure's order.", "The formation energy is relative to ferromagnetic bcc Fe, ferromagnetic fcc Co (lower in r²SCAN than its usual form) and ferromagnetic fcc Ni.", "Our list of phases has no other structure of this formula, so none was compared.", "r²SCAN puts the magnetic metals Cr, Fe and Co too low in energy beside many of their compounds, so one that has been made can seem unstable, most of all where that element is among its competing phases. In our tests, the formation energies of CoSb, Co₂P, Zr₂Co, HfCo₂, FeGe, FeSi and Cr₃Si lay about 0.1 to 0.2 eV per atom above measured ones, but those of Pt's alloys with Cr or Fe (CrPt₃, FePt, FePt₃ and Fe₃Pt) lay about as far below.", "r²SCAN can give a metal moments that are too large, or that the real one lacks, and can choose the wrong order."], "structure": {"cell": {"a": 5.691, "b": 8.082, "c": 8.07}, "sites": [["Fe", "2a", 0, 0, 0], ["Fe", "2b", 0.5, 0, 0], ["Fe", "4e", 0.25, 0.25, 0], ["Fe", "4f", 0.25, 0.25, 0.5], ["Fe", "8n", 0, 0.2489, 0.2498], ["Fe", "8o", 0.2528, 0, 0.2517], ["Co", "2c", 0.5, 0, 0.5], ["Ni", "2d", 0, 0, 0.5]], "relaxed_in": "r²SCAN", "before_relaxation": {"source": "a calculated one from the Alexandria database", "space_group": "Cmmm", "cell": {"a": 5.675, "b": 8.062, "c": 8.085}, "sites": [["Fe", "2a", 0, 0, 0], ["Fe", "2b", 0.5, 0, 0], ["Fe", "4e", 0.25, 0.25, 0], ["Fe", "4f", 0.25, 0.25, 0.5], ["Fe", "8n", 0, 0.2492, 0.2502], ["Fe", "8o", 0.2522, 0, 0.25], ["Co", "2c", 0.5, 0, 0.5], ["Ni", "2d", 0, 0, 0.5]]}}, "values": {"formation_energy_eV_per_atom": -0.055, "energy_above_hull_meV_per_atom": 5, "cohesive_energy_eV_per_atom": 4.72, "band_gap_eV": 0.0, "states_at_fermi_level_per_eV_per_atom": 0.52, "unenhanced_sommerfeld_coefficient_mJ_per_K2_per_mol_of_atoms": 1.22, "density_g_per_cm3": 8.05, "volume_Å3_per_atom": 11.6, "magnetic_order": "ferromagnetic", "kind_of_order_is_decided_in_this_method": true, "net_moment_μB_per_formula_unit": 39.96, "dimensions_of_bonding": 3, "is_polar": false, "nearest_neighbours_Å": {"Fe–Co": 2.45, "Fe–Fe": 2.47, "Fe–Ni": 2.47}, "neighbours": {"Fe1, Fe2 and Fe3": "14 Fe (8 at 2.47 to 2.49 and 6 at 2.85 to 2.87 Å)", "Fe4": "10 Fe (4 at 2.47 and 6 at 2.85 Å), 2 Ni at 2.47 Å and 2 Co at 2.47 Å", "Fe5": "12 Fe (8 at 2.47, 3 at 2.85 and 1 at 2.86 Å), 1 Ni at 2.85 Å and 1 Co at 2.86 Å", "Fe6": "1 Co at 2.45 Å, 1 Ni at 2.47 Å and 12 Fe (6 at 2.47 to 2.49 and 6 at 2.81 to 2.88 Å)", "Co": "12 Fe (4 at 2.45, 4 at 2.47 and 4 at 2.86 Å) and 2 Ni at 2.85 Å", "Ni": "12 Fe (8 at 2.47 and 4 at 2.85 Å) and 2 Co at 2.85 Å"}, "lowest_mixture_of_other_formulas": [{"formula": "Fe8Ni", "space_group": "I4/mmm", "share_of_atoms": 0.402, "formation_energy_eV_per_atom": -0.044, "structure_is_from": "Alexandria"}, {"formula": "Fe4Co", "space_group": "I4/mmm", "share_of_atoms": 0.312, "formation_energy_eV_per_atom": -0.109, "structure_is_from": "Alexandria"}, {"formula": "Fe15Ni", "space_group": "Pm-3m", "share_of_atoms": 0.286, "formation_energy_eV_per_atom": -0.029, "structure_is_by_analogy": true}], "energy_above_that_mixture_meV_per_atom": 5}, "notes_on_the_results": {"notes": ["The relaxed crystal is itself among the listed phases, one from Alexandria."]}, "run_times": {"relaxation_and_ground_state": ["The learned potential PET-OMat, first guess at the structure, which DFT may not use (16 atoms): 8 s on 4 vCPUs (AMD EPYC).", "r²SCAN single point, 2 runs (16 atoms): 24 s (48 k-points, spin-polarised) and 25 s (256 k-points, light settings) on 4 vCPUs (Intel Xeon).", "r²SCAN single point, 45 runs (spin-polarised): from 11 s (16 atoms, 256 k-points, light settings) to 2.2 min (16 atoms, 1,152 k-points) on 16 vCPUs, summing to 16 min.", "r²SCAN relaxation, 5 runs (16 atoms, spin-polarised): from 27 s (240 k-points, 5 steps) to 3.4 min (1,152 k-points, 4 steps) on 16 vCPUs, summing to 7.3 min.", "r²SCAN relaxation (16 atoms, 240 k-points, spin-polarised, 5 steps): 2.5 min on 16 vCPUs (AMD EPYC).", "r²SCAN single point with band energies (16 atoms, 1,152 k-points, bands at 193 k-points, spin-polarised): 68 s on 16 vCPUs (AMD EPYC).", "Together these used 7.3 vCPU-hours."]}}